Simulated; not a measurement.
{"formula": "LiI", "space_group": "Fm-3m", "property": "the electronic and static permittivities, Born charges and optical vibrations at Γ", "method": {"name": "the dielectric response, starting from the crystal as relaxed in r²SCAN", "program": "our DFT code", "run_in": "r²SCAN", "as_run": ["Our DFT code calculated the response to a field and the vibrations at Γ by perturbation theory in r²SCAN, for the relaxed crystal."], "by_quantity": ["birefringence: r²SCAN, of the electrons alone, at long wavelengths; in size", "refractive index: r²SCAN, of the electrons alone, at long wavelengths"], "in_general": "Perturbation theory gives the electronic permittivity and, except in most magnets, the Born charges. Where it can't take the ground state's functional, another stands in. Harmonic vibrations give the ions' part. Against measurements, r²SCAN's electronic permittivity was typically 5% off (HSE06's 2%), at worst 31% high or 66% low, and the top frequency 3%. Across 120 crystals, r²SCAN's static permittivity was typically 4% off below 20, and 21% above. Our DFT code gives the electrons' response and force constants. A repeat uses VASP. Our own scripts take slopes where runs give only forces or Berry phases, impose symmetry and sum rules, find the modes, and apply Gonze and Lee's formulas."}, "notes": ["Our DFT code calculated the response to a field and the vibrations at Γ by perturbation theory in r²SCAN, for the relaxed crystal."], "structure": {"cell": {"a": 6.019}, "sites": [["Li", "4a", 0, 0, 0], ["I", "4b", 0.5, 0.5, 0.5]], "relaxed_in": "r²SCAN", "starting_structure": "a measured one from the Crystallography Open Database"}, "values": {"electronic_permittivity": 3.81, "static_permittivity": 18.8, "refractive_index": 1.951, "birefringence": 0, "lowest_optical_vibration_at_Γ_in_cm⁻¹": 125, "highest_vibration_at_Γ_without_the_longitudinal_shift_in_cm⁻¹": 125, "highest_vibration_at_Γ_with_the_longitudinal_shift_in_cm⁻¹": 277}, "notes_on_the_results": {"notes": ["Electronic permittivity ε∞, with the ions held: 3.81. Well below the gap and above the vibrations, the mean gives a refractive index of 1.951.", "Born charges in e, as means over directions: Li +1.30, I −1.30.", "Static permittivity, with the ions free and the cell held: 18.8. The ions' part comes from the vibration at 125 cm⁻¹, whose kinetic energy is 95% Li.", "Optical vibrations at Γ, without the longitudinal shift, in cm⁻¹: 125* (×3). Those marked * are infrared-active. With the field that a long polar wave brings, the highest frequency in any direction is 277 cm⁻¹."]}, "run_times": {"this_calculation": ["Our DFT code, r²SCAN DFPT Γ-point phonons, permittivity and Born charges with their ground state (2 atoms, 6×6×6 k-mesh, 6×6×6 k-mesh for the field's response in a reduced basis): 23 s on 4 vCPUs (Intel Xeon)."]}}